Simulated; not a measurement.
{"formula": "NaInGeS3", "space_group": "P2_1/m", "property": "relaxed structure and formation energy", "method": {"name": "r²SCAN+rVV10", "program": "dft", "known_error": "On layered crystals in our tests, it missed measured formation enthalpies by 0.08 eV per atom and volumes by 1.9% on average. Its competing phases and elements may have used any of our builds. Put on one zero, their energies agreed within 0.13 meV per atom in nine of ten, but about one magnetic run in fifty ended in another state."}, "notes": ["The hull is built from a list of measured and predicted phases of these elements, in the same method. Most of those were relaxed by a learned potential and then loosely by DFT, which in a few left the potential's cell as it was.", "A label such as S1 counts that element's sites, in the structure's order.", "The formation energy is relative to bcc Na, fcc In, diamond Ge and orthorhombic S₈.", "Our list of phases has no other structure of this formula, so none was compared.", "The gap in r²SCAN+rVV10 is typically 20 to 30% too narrow, by our tests."], "structure": {"cell": {"a": 6.713, "b": 3.725, "c": 10.832, "beta": 101.22}, "sites": [["Na", "2e", 0.0493, 0.25, 0.1733], ["In", "2e", 0.5474, 0.25, 0.1494], ["Ge", "2e", 0.3769, 0.25, 0.5606], ["S", "2e", 0.2566, 0.25, 0.9484], ["S", "2e", 0.6384, 0.25, 0.7449], ["S", "2e", 0.8067, 0.25, 0.366]], "relaxed_in": "r²SCAN+rVV10", "before_relaxation": {"source": "a calculated one from the Open Quantum Materials Database", "space_group": "P2_1/m", "cell": {"a": 7.003, "b": 3.771, "c": 11.115, "beta": 105.02}, "sites": [["Na", "2e", 0.0348, 0.25, 0.199], ["In", "2e", 0.5318, 0.25, 0.1475], ["Ge", "2e", 0.392, 0.25, 0.5631], ["S", "2e", 0.2668, 0.25, 0.9334], ["S", "2e", 0.6512, 0.25, 0.7529], ["S", "2e", 0.7858, 0.25, 0.3717]]}}, "values": {"formation_energy_eV_per_atom": -0.811, "energy_above_hull_meV_per_atom": 36, "cohesive_energy_eV_per_atom": 3.66, "band_gap_eV": 1.31, "gap_is_direct": false, "least_direct_gap_eV": 1.47, "density_g_per_cm3": 3.83, "volume_Å3_per_atom": 22.14, "magnetic_order": "none", "dimensions_of_bonding": 2, "is_polar": false, "nearest_neighbours_Å": {"Ge–S": 2.39, "In–S": 2.62, "Na–S": 2.82}, "neighbours": {"Na": "6 S (2 at 2.82, 3 at 2.89 and 1 at 3.03 Å) [NaS₆ octahedron, angles 80 to 105°]", "In": "6 S (2 at 2.62, 3 at 2.63 and 1 at 2.64 Å) [InS₆ octahedron, angles 84 to 94°]", "Ge": "3 S (1 at 2.39 and 2 at 2.45 Å) [GeS₃ trigonal pyramid]", "S1": "3 In (2 at 2.62 and 1 at 2.63 Å) and 3 Na (2 at 2.89 and 1 at 3.03 Å)", "S2": "1 Ge at 2.39 Å, 2 In at 2.63 Å and 2 Na at 2.82 Å", "S3": "2 Ge at 2.45 Å, 1 In at 2.64 Å and 1 Na at 2.89 Å"}, "shortest_distances_of_other_pairs_Å": {"Ge–Ge": 2.96, "Na–In": 3.33, "In–Ge": 3.6, "In–In": 3.68, "Na–Na": 3.73}, "lowest_mixture_of_other_formulas": [{"formula": "NaInS2", "space_group": "R-3m", "share_of_atoms": 0.667, "formation_energy_eV_per_atom": -1.121, "structure_is_from": "the Materials Project"}, {"formula": "GeS2", "space_group": "I-42d", "share_of_atoms": 0.25, "formation_energy_eV_per_atom": -0.399, "structure_is_from": "the Materials Project"}, {"formula": "Ge", "share_of_atoms": 0.083}], "energy_above_that_mixture_meV_per_atom": 36}, "notes_on_the_results": {"notes": ["DFT reaches this structure both by itself and after a learned potential has taken the relaxation's first steps. No distortion of lower symmetry was looked for, except any that an order of spins or orbitals brings, so the crystal may be unstable against one.", "Through its 6 S, Na shares faces with 2 In, edges with 4 Na, and corners with 8 In and 4 Ge. Through its 6 S, In shares faces with 2 Na, edges with 4 In and 2 Ge, and corners with 8 Na. Through its 3 S, Ge shares edges with 2 In, and corners with 4 Na and 2 Ge (Ge–S–Ge 99°).", "The strongest bonds, judged by their lengths, form layers, and the shortest contact between those is Ge–Ge at 2.96 Å.", "No moments survive from a start with parallel spins.", "The band gap is indirect, from a point near k = (0, 0.12, 0) to a point near k = (0.34, 0, −0.56). The least direct gap lies at a point near k = (0.36, 0, −0.61). Here k is in the reciprocal axes of the conventional cell."]}, "run_times": {"relaxation_and_ground_state": ["The learned potential PET-MAD, first guess at the structure, which DFT may not use (12 atoms): 29 s on 4 vCPUs (AMD EPYC).", "r²SCAN+rVV10 single point, 2 runs (12 atoms, 36 k-points, spin-polarised): 14 to 22 s each on 4 vCPUs (Intel Xeon).", "r²SCAN+rVV10 relaxation, 2 runs (12 atoms): 8 s (150 k-points, 2 steps) and 10 s (36 k-points, 8 steps) on 16 vCPUs (Intel Xeon).", "r²SCAN+rVV10 relaxation, 2 runs (12 atoms, 24 k-points): 11 s (4 steps) and 21 s (7 steps) on 4 vCPUs (Intel Xeon).", "r²SCAN+rVV10 single point with band energies (12 atoms, 36 k-points, bands at 85 k-points): 13 s on 16 vCPUs (Intel Xeon).", "r²SCAN+rVV10 single point with band energies, 3 runs (12 atoms, 36 k-points): from 10 s (bands at 20 k-points) to 12 s (bands at 10 k-points) on 4 vCPUs (Intel Xeon), summing to 34 s.", "Together these used 17 vCPU-minutes."]}}